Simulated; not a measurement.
{"formula": "NbNiAu", "space_group": "C2/m", "property": "Mössbauer parameters", "of": {"nucleus": "197Au"}, "method": {"name": "r²SCAN", "program": "dft", "known_error": "Those of linear gold(I) were 11 to 38% too small, and those of square-planar gold(III) up to 1.9 mm/s off, most of all where the measured one is near zero."}, "notes": ["Spin–orbit coupling is left out, which can move the gradients at and beside Au. In our tests it moved some heavy elements' by next to nothing, and Bi's in Bi₂Se₃ by over half.", "The line was fitted to shifts from −1.47 to +2.45 mm/s, so one outside that range may be further off."], "structure": {"cell": {"a": 9.139, "b": 2.857, "c": 7.629, "beta": 114.87}, "sites": [["Nb", "4i", 0.0049, 0, 0.2799], ["Ni", "4i", 0.3292, 0, 0.4229], ["Au", "4i", 0.3316, 0, 0.905]], "relaxed_in": "r²SCAN", "starting_structure": "a calculated one from the Alexandria database"}, "values": {"sites": {"Au": {"isomer_shift_mm_per_s": null, "quadrupole_splitting_mm_per_s": 0.4, "Vzz_1e21_V_per_m2": 3.55, "asymmetry": 0.63, "Vzz_axis": "at 80° to its shortest bond (to Ni)"}}}, "ground_state": {"method": "r²SCAN", "program": "dft", "energy_above_hull_meV_per_atom": 45, "magnetic_order": "none"}, "notes_on_the_results": {"notes": ["The parameters are for atoms at rest. Velocities are for the γ ray of 77.3 keV. The splitting has the sign of eQVzz, for the ground level's tabulated quadrupole moment Q of +547 mb (Stone, IAEA, INDC(NDS)-0833, 2021).", "At Au the isomer shift comes out as +3.32 mm/s.", "By Löwdin's projections in the DFT code, Au's d orbitals hold 9.57 electrons, and dxy + dx²−y² − (dxz + dyz)/2 − dz² is +0.04, with z along the axis of Vzz. These counts move charge from anions to cations, so they compare only between sites with like neighbours, and to about 0.03 electron. A positive imbalance makes Vzz more positive, but uneven p orbitals, which aren't counted, often outweigh it.", "The isomer shift is against a source in Pt, from the density at the nucleus by a straight line that is fitted to the measured shifts of 12 sites. It misses those by nearly a fifth of their range, so the shift isn't given as a value."]}, "run_times": {"this_property": ["r²SCAN single point with electric field gradients (6 atoms, 4,500 k-points): 24 s on 16 vCPUs (Intel Xeon).", "r²SCAN single point with electric field gradients on a coarser k-mesh as a check (6 atoms, 2,100 k-points): 85 s on 4 vCPUs (Intel Xeon).", "r²SCAN single point (6 atoms, 972 k-points): 61 s on 4 vCPUs (Intel Xeon).", "Together these used 16 vCPU-minutes."]}}